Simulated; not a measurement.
{"formula": "Ag3SnP7", "space_group": "P2_1/m", "property": "Bader charges", "method": {"name": "r²SCAN, with Bader's analysis of the density", "program": "our DFT code", "known_error": "In our tests on over 100 crystals, our DFT code's and VASP's mean charges of an element differed by 0.01 e in the median, and by about 0.3 e at most, in perchlorates, where our DFT code's match a calculation with all the electrons."}, "notes": ["Sites are numbered by element in the order of the structure's list, and are given only where an element's atoms differ by 0.05 e or more.", "A Bader charge is not an oxidation state: in a salt it's usually smaller, and in an alloy it also counts how the atoms share the space.", "Our own script averages the atoms' charges, and gives any maximum of the density on a bond between two like atoms of a non-metal or metalloid to those atoms.", "The values leave out spin–orbit coupling."], "structure": {"cell": {"a": 6.387, "b": 11.139, "c": 6.539, "beta": 108.28}, "sites": [["Ag", "2e", 0.0745, 0.25, 0.3252], ["Ag", "4f", 0.3084, 0.6033, 0.684], ["Sn", "2e", 0.6922, 0.25, 0.9569], ["P", "2e", 0.2695, 0.25, 0.7257], ["P", "4f", 0.1664, 0.081, 0.8412], ["P", "4f", 0.1958, 0.5901, 0.2833], ["P", "4f", 0.2788, 0.0888, 0.195]], "relaxed_in": "r²SCAN", "starting_structure": "a measured one from the Crystallography Open Database"}, "values": {"mean_charges_e": {"Ag": 0.13, "Sn": 0.79, "P": -0.17}, "charges_of_unlike_sites_e": {"P1": -0.24, "P2": -0.07, "P3": -0.26, "P4": -0.14}, "mean_basin_volumes_Å3": {"Ag": 20.6, "Sn": 20.8, "P": 19.8}}, "ground_state": {"method": "r²SCAN", "program": "our DFT code", "energy_above_hull_meV_per_atom": 0, "magnetic_order": "none"}, "notes_on_the_results": {"notes": ["The remaining notes are on the crystal's structure and ground state.", "At its size, the gap in r²SCAN is typically 20 to 40% too narrow, by our tests, and can be under half the real one."]}, "run_times": {"this_property": ["Our DFT code, r²SCAN single point with Bader charges (22 atoms, 96 k-points): 16 s on 16 vCPUs (AMD EPYC)."]}}